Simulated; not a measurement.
{"formula": "Sr2Ag6Sn", "space_group": "P-3m1", "property": "relaxed structure and formation energy", "method": {"name": "r²SCAN", "program": "dft", "known_error": "On alloys and other crystals with few anions or none in our tests, it missed measured formation enthalpies by 0.05 eV per atom and volumes by 1.5% on average. Its competing phases and elements may have used any of our builds. Put on one zero, their energies agreed within 0.13 meV per atom in nine of ten, but about one magnetic run in fifty ended in another state."}, "notes": ["A learned potential took the relaxation's first steps, and DFT finished it. No distortion of lower symmetry was looked for, except any that an order of spins or orbitals brings, so the crystal may be unstable against one.", "The values with spin–orbit coupling rest on a further run, with no atom moved. All the others leave it out.", "The hull is built from a list of measured and predicted phases of these elements, in the same method. Most of those were relaxed by a learned potential and then loosely by DFT, which in a few left the potential's cell as it was.", "In our tests the cohesive energies of 22 transition metals missed by 0.4 eV per atom on average, and a compound carries its elements' errors in proportion.", "The states at the Fermi level are averaged over about 0.1 eV.", "The formation energy is relative to fcc Sr (ferromagnetic in r²SCAN, unlike the real metal; the moments lower that metal by about 8 meV per Sr atom), fcc Ag and grey Sn.", "Our list of phases has no other structure of this formula, so none was compared.", "r²SCAN puts grey tin, the reference for Sn, about 0.1 eV per atom too far below white tin, the metal (against the real difference in Mehl et al., arXiv:2010.07168). So a metal's formation energy can be about 0.1 eV too high for each Sn atom, as our fit to measured intermetallics also finds, with a wide scatter. That changes its energy above the hull only where elemental Sn is a competing phase."], "structure": {"cell": {"a": 6.083, "c": 6.487}, "sites": [["Sr", "2d", "1/3", "2/3", 0.1504], ["Ag", "6i", 0.1784, 0.8216, 0.6602], ["Sn", "1a", 0, 0, 0]], "relaxed_in": "r²SCAN", "before_relaxation": {"source": "a calculated one from the Alexandria database", "space_group": "P-3m1", "cell": {"a": 6.35, "c": 6.179}, "sites": [["Sr", "2d", "1/3", "2/3", 0.1563], ["Ag", "6i", 0.1832, 0.8168, 0.6636], ["Sn", "1a", 0, 0, 0]]}}, "values": {"formation_energy_eV_per_atom": -0.247, "energy_above_hull_meV_per_atom": 66, "cohesive_energy_eV_per_atom": 2.92, "band_gap_eV": 0.0, "states_at_fermi_level_per_eV_per_atom": 0.4, "unenhanced_sommerfeld_coefficient_mJ_per_K2_per_mol_of_atoms": 0.93, "density_g_per_cm3": 7.52, "volume_Å3_per_atom": 23.09, "magnetic_order": "none", "formation_energy_with_spin_orbit_eV_per_atom": -0.246, "band_gap_with_spin_orbit_eV": 0.0, "states_at_fermi_level_with_spin_orbit_per_eV_per_atom": 0.39, "dimensions_of_bonding": 3, "is_polar": false, "nearest_neighbours_Å": {"Ag–Ag": 2.8, "Ag–Sn": 2.9, "Sr–Ag": 3.28}, "neighbours": {"Sr": "12 Ag (6 at 3.28, 3 at 3.57 and 3 at 3.69 Å), 3 Sn at 3.64 Å and 3 Sr at 4.02 Å", "Ag": "6 Ag (2 at 2.80, 2 at 2.83 and 2 at 3.26 Å), 1 Sn at 2.90 Å and 4 Sr (2 at 3.28, 1 at 3.57 and 1 at 3.69 Å)", "Sn": "6 Ag at 2.90 Å and 6 Sr at 3.64 Å [icosahedron]"}, "lowest_mixture_of_other_formulas": [{"formula": "SrAg5", "space_group": "P6/mmm", "share_of_atoms": 0.667, "formation_energy_eV_per_atom": -0.181, "structure_is_from": "the Materials Project"}, {"formula": "SrAgSn", "space_group": "Imm2", "share_of_atoms": 0.333, "formation_energy_eV_per_atom": -0.578, "structure_is_by_analogy": true}], "energy_above_that_mixture_meV_per_atom": 66}, "notes_on_the_results": {"notes": ["No lower state came from starting with parallel spins."]}, "run_times": {"relaxation_and_ground_state": ["The learned potential PET-MAD, first guess at the structure, which DFT may not use (9 atoms): 14 s on 4 vCPUs (AMD EPYC).", "r²SCAN single point, 5 runs (9 atoms): from 11 s (180 k-points, light settings) to 22 s (486 k-points) on 4 vCPUs (AMD EPYC), summing to 80 s.", "r²SCAN relaxation (9 atoms, 180 k-points, 4 steps): 7 s on 16 vCPUs (AMD EPYC).", "r²SCAN single point with band energies (9 atoms, 288 k-points, bands at 131 k-points): 12 s on 16 vCPUs (AMD EPYC).", "r²SCAN single point with density of states (9 atoms, 5×5×5 k-mesh, 10×10×10 k-mesh for the density of states): 10 s on 16 vCPUs (AMD EPYC).", "r²SCAN+SOC single point with density of states (9 atoms, 5×5×5 k-mesh, 10×10×10 k-mesh for the density of states): 24 s on 16 vCPUs (AMD EPYC).", "Together these used 20 vCPU-minutes."]}}